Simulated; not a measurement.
{"formula": "Mn3B4", "space_group": "Immm", "property": "dilute substitutional solute", "of": {"solute": "Zn"}, "method": {"name": "r²SCAN supercell, relaxed in a fixed cell and corrected for its strain", "program": "dft", "known_error": "In pure non-magnetic metals, plain r²SCAN missed 22 measured heats of solution by 0.13 eV on average and up to 0.5, 32 changes of volume by 0.6 Å³ and up to 3.8, with transition metals' the worst, and 18 bindings with a vacancy by 0.07 eV and up to 0.2, and all three heats at saturation were 0.3 to 0.7 eV too high; no compound was checked; no magnet was checked in this functional."}, "notes": ["One atom of Zn took the place of one of Mn or B in a ferromagnetic supercell of 91 atoms that repeats every 9.9 Å, and the atoms were relaxed in the fixed cell. Each of four unlike sites was calculated.", "An element's sites are numbered in the order in which the structure lists them.", "The remaining notes are on the crystal's structure and ground state.", "r²SCAN can give a metal moments that are too large, or that the real one lacks, and can choose the wrong order."], "values": {"replaces": "Mn", "site": ["Mn", "4j", 0.5, 0, 0.1874], "heat_of_solution_from_its_element_eV": 1.5, "chemical_potential_of_the_replaced_atom_for_that_heat_from_its_element_eV": -0.86, "heat_of_solution_at_saturation_eV": 1.5, "change_of_volume_Å3_per_solute_atom": 1.4}, "structure": {"cell": {"a": 2.943, "b": 3.004, "c": 12.876}, "sites": [["Mn", "2a", 0, 0, 0], ["Mn", "4j", 0.5, 0, 0.1874], ["B", "4i", 0, 0, 0.4334], ["B", "4j", 0.5, 0, 0.3585]], "relaxed_in": "r²SCAN", "starting_structure": "a calculated one from the Materials Project"}, "ground_state": {"method": "r²SCAN", "program": "dft", "energy_above_hull_meV_per_atom": 20, "magnetic_order": "ferromagnetic"}, "notes_on_the_results": {"notes": ["Its heat of solution on Mn2 is 1.50 eV, counted from hcp Zn (space group P6_3/mmc). That is for the growth of the host that favours the solute most, with a chemical potential, counted from the element at 0 K, of −0.86 eV for Mn, in equilibrium with solid MnB₄ from the Materials Project and solid MnB from the Materials Project. The heat would be 2.01 eV on Mn1, 3.10 eV on B2 and 3.53 eV on B1, in the growth that favours each. None of the compounds of Zn that were calculated would form first in that growth, so the heat at saturation is the same. The higher the heat at saturation, the less dissolves.", "With the Zn on Mn2, relaxing moves the nearest atoms: 7 B by 0.06 Å outwards on average. The Zn ends 0.11 Å off the site, and as nearest neighbours has 7 B at 2.20 to 2.28 Å and 4 Mn at 2.60 Å. By the cell's stress and the host's bulk modulus, each atom of Zn would swell the crystal by 1.4 Å³, or 18% of a mean atom's volume. The Zn has next to no moment. It changes the crystal's net moment by −3.49 μB.", "On Mn1 the Zn would change the volume by +2.4 Å³, and has 12 B at 2.31 to 2.40 Å. On B2 it would change the volume by +10.4 Å³, and has 2 B at 1.96 Å and 5 Mn at 2.31 Å. On B1 it would change the volume by +10.5 Å³, and has 3 B at 1.90 to 1.97 Å.", "No site between the atoms was calculated. Each cell was relaxed again after the Zn had been pushed 0.3 Å off its place, so that no symmetry could hold it. That gained no more than 0.02 eV. A lower form may still have been missed. Zero-point motion and the entropy of vibrations are left out."]}, "run_times": {"this_property": ["Choice of a supercell: 2 s on 16 vCPUs (AMD EPYC).", "r²SCAN single point (7 atoms, 2,496 k-points, spin-polarised): 42 s on 16 vCPUs (AMD EPYC).", "r²SCAN single point, 6 runs (spin-polarised): from 35 s (7 atoms, 2,496 k-points) to 6.9 min (91 atoms, 192 k-points) on 16 vCPUs (AMD EPYC), summing to 22 min.", "r²SCAN relaxation in a fixed cell, 12 runs (91 atoms, 3×3×3 k-mesh, spin-polarised): from 57 s (4 steps) to 3.3 min (5 steps) on 16 vCPUs (AMD EPYC), summing to 26 min.", "Together these used 13 vCPU-hours.", "Its runs, timed or not, include those on the perfect crystal, but not any shared ones behind its elements' energies and its competing phases."]}}